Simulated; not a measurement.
{"formula": "CaMg4Ge2", "space_group": "P4_2/mnm", "property": "plasma frequency and Fermi velocity", "method": {"name": "r²SCAN", "program": "The DFT code and BoltzTraP2 26.3.1", "known_error": "In our tests on 28 metals, its plasma frequencies missed the measured ones by 13% in the median and were mostly too high, most of all in the magnets Fe and FeSn, at 1.7 and 2.6 times the measured."}, "notes": ["BoltzTraP2 interpolated the bands from 190 irreducible k-points. The sums over the Fermi surface are at 300 K, without spin–orbit coupling. The plasma frequency is Drude's, unscreened. All electrons are taken to have one mean free path λ, which isn't calculated. Correlations that make electrons heavier are left out."], "structure": {"cell": {"a": 8.489, "c": 4.282}, "sites": [["Ca", "2a", 0, 0, 0], ["Mg", "8i", 0.1632, 0.5908, 0], ["Ge", "4f", 0.2932, 0.2932, 0]], "relaxed_in": "r²SCAN", "starting_structure": "a calculated one from the Alexandria database"}, "values": {"plasma_frequency_eV": 2.91, "rms_fermi_velocity_1e5_m_per_s": 4.59, "resistivity_times_mean_free_path_1e-16_ohm_m2": 29.0, "lowest_plasma_frequency_eV": 2.54, "highest_plasma_frequency_eV": 3.07, "resistivity_times_mean_free_path_along_best_axis_1e-16_ohm_m2": 27.0, "resistivity_times_mean_free_path_along_worst_axis_1e-16_ohm_m2": 34.1}, "ground_state": {"method": "r²SCAN", "program": "dft", "energy_above_hull_meV_per_atom": 70, "magnetic_order": "none"}, "notes_on_the_results": {"notes": ["The plasma frequency is 3.07 eV in the ab plane and 2.54 along c, with a root mean square of 2.91. On their own k-mesh, these sums have 0.34 states per eV and atom at the Fermi level.", "The resistivity times λ is 27.0 × 10⁻¹⁶ Ω m² in the ab plane and 34.1 along c, with a harmonic mean of 29.0."]}, "run_times": {"this_property": ["r²SCAN single point with band energies, 5 runs (14 atoms, 160 k-points): from 9 s (bands at 36 k-points) to 20 s (bands at 320 k-points) on 16 vCPUs (AMD EPYC), summing to 69 s.", "BoltzTraP2, band interpolation and Boltzmann transport, 3 runs (14 atoms, 6 bands): from 4 s (36 irreducible k-points) to 5 s (190 irreducible k-points) on 4 vCPUs (AMD EPYC), summing to 13 s.", "Together these used 19 vCPU-minutes."]}}